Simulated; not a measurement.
{"formula": "TlGaSe2", "space_group": "C2/c", "property": "relaxed structure and ground state", "method": {"name": "PBE", "program": "dft", "in_general": "The crystal is relaxed with density functional theory in a plane-wave PAW code, using PBE, a GGA functional, with spin. DFT starts from a learned potential's guess (PET-MAD or PET-OMat) where that lies near the starting structure, and from the starting structure too where the guess goes far. A few collinear magnetic orders are tried wherever a moment survives, and the relaxation keeps the starting symmetry unless such an order lowers it. All this is at 0 K, for perfectly ordered crystals, without zero-point energy, spin–orbit coupling, a Hubbard U or long-range dispersion forces.", "caveats": ["Spin–orbit coupling, which is left out, may narrow this gap. In our tests on 202 insulators with thallium, pooled over methods from PBE and r²SCAN to hybrids and G₀W₀, it took 0.15 eV off the gap in the median, and up to 1.0."]}, "values": {"volume_Å3_per_atom": 30.03, "density_g_per_cm3": 5.97, "formation_energy_eV_per_atom": -0.584, "band_gap_eV": 1.38, "least_direct_gap_eV": 1.38, "magnetic_order": "none"}, "structure": {"cell": {"a": 11.037, "b": 10.999, "c": 16.053, "beta": 99.52}, "sites": [["Tl", "8f", 0.0646, 0.2192, 0.3967], ["Tl", "8f", 0.2426, 0.4146, 0.117], ["Ga", "8f", 0.1008, 0.1882, 0.665], ["Ga", "8f", 0.1447, 0.4363, 0.8361], ["Se", "4e", 0, 0.4298, 0.25], ["Se", "4e", 0, 0.9526, 0.25], ["Se", "8f", 0.0536, 0.3026, 0.9308], ["Se", "8f", 0.2147, 0.072, 0.572], ["Se", "8f", 0.2411, 0.1882, 0.2495]], "relaxed_in": "PBE", "starting_structure": "a measured one from the Crystallography Open Database", "before_relaxation": {"space_group": "C2/c", "cell": {"a": 10.779, "b": 10.776, "c": 15.663, "beta": 99.99}, "sites": [["Tl", "8f", 0.0353, 0.1891, 0.386], ["Tl", "8f", 0.2156, 0.4377, 0.1136], ["Ga", "8f", 0.1, 0.191, 0.662], ["Ga", "8f", 0.145, 0.438, 0.839], ["Se", "4e", 0, 0.426, 0.25], ["Se", "4e", 0, 0.946, 0.25], ["Se", "8f", 0.048, 0.312, 0.938], ["Se", "8f", 0.207, 0.062, 0.571], ["Se", "8f", 0.238, 0.19, 0.248]]}}, "measured": ["The calculation began from the structure of COD 4000782 (Johnsen et al., Chemistry of Materials, 2011, doi:10.1021/cm200946y)."], "notes_on_the_results": {"notes": ["Relaxed TlGaSe₂: space group C2/c, 32 atoms in the primitive cell, 30.03 Å³ per atom, 5.97 g/cm³", "Neighbours: Tl1 has 7 Se at 3.30 to 3.79 Å [1 more Se at 4.53 Å]. Tl2 has 7 Se at 3.28 to 3.69 Å. Ga1 and Ga2 have 4 Se at 2.43 to 2.46 Å [GaSe₄ tetrahedron, angles 104 to 115°]. Se1 and Se2 have 2 Ga at 2.43 to 2.45 Å (102 to 105° apart) and 4 Tl (2 at 3.29 to 3.30 and 2 at 3.69 to 3.75 Å). Se3 and Se4 have 2 Ga at 2.45 to 2.46 Å (104 to 107° apart) and 3 Tl at 3.33 to 3.59 Å. Se5 has 2 Ga at 2.44 and 2.45 Å (104° apart) and 4 Tl at 3.28 to 3.79 Å. The shortest Ga–Ga distance is 3.80 Å, Tl–Ga 3.81 Å and Tl–Tl 3.99 Å.", "DFT ends in this structure both from the starting structure and from a learned potential's guess.", "Formation energy: −0.584 eV per atom, from hcp Tl (space group P6_3/mmc), α-Ga (space group Cmce) and trigonal Se (space group P3_121).", "Magnetism: no moments survive from a start with parallel spins.", "Band gap (PBE): 1.38 eV, direct, at Γ. Spin–orbit coupling, which is left out, may narrow this gap. In our tests on 202 insulators with thallium, pooled over methods from PBE and r²SCAN to hybrids and G₀W₀, it took 0.15 eV off the gap in the median, and up to 1.0."]}, "run_times": {"this_calculation": ["The learned potential PET-MAD, first guess at the structure, which DFT may not use (32 atoms): 17 s on 4 vCPUs (Intel Xeon).", "PBE single point, 2 runs (32 atoms, 16 k-points, spin-polarised): 20 to 22 s each on 16 vCPUs (AMD EPYC).", "PBE relaxation, 4 runs (32 atoms): from 14 s (9 k-points, 4 steps) to 29 s (16 k-points, 10 steps) on 16 vCPUs (AMD EPYC), summing to 83 s.", "PBE single point with band energies (32 atoms, 16 k-points, bands at 41 k-points): 39 s on 16 vCPUs (AMD EPYC).", "PBE single point with band energies (32 atoms, 16 k-points, bands at 5 k-points): 20 s on 4 vCPUs (AMD EPYC).", "Together these used 46 vCPU-minutes."]}}